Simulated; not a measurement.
{"subject": "Diffusion of Os along the coincidence interface of Rh(111) with Ti-terminated TiN(111)", "series": ["Solutes and the host's own atoms diffusing along the coincidence interface of Rh(111) with Ti-terminated TiN(111), in which the moving element changes", "Diffusion of Os along interfaces of Rh (fcc), in which the liner or cap changes"], "method": "Plane-wave PAW r²SCAN, at a cutoff of 540 eV, with no spin–orbit coupling, zero-point energy, tunnelling or entropy. The periodic cell has 187 sites and one defect, 10.7 Å from its images. Its size is fixed, as are the atoms at its second interface, 13.2 Å away through the Rh and 9.4 Å on the other side. The perfect crystal's cell has 108 sites, and meshes that are about as dense. A learned potential proposed the defect's forms and the hops between them, some of several atoms at once, from 4.5 Å into the Rh, where heights are negative, to 1.0 Å beyond the interface. The guest wasn't tried on the sites of the TiN or inside that, where it may lie lower. An optimiser of ours then relaxed on r²SCAN's forces the forms that might be lowest, and the forms and saddles of the lowest routes, aiming at 0.03 eV/Å, on 4 k-points and with a Gaussian smearing of 0.25 eV. Those runs had no spin. It passed by those of the host's hops that the potential, corrected by the case's DFT results, put about 0.3 eV or more under their route's top. Hops in which atoms pass from site to site in a ring round the cell were left out. Each relaxed hop was traced from end to end, in steps that move no atom by more than about 1 Å, so a short one may have no points but its ends and its top. No frequencies were calculated. Each energy is a single point on 25 k-points, with a search for lower electronic states, extrapolated from a smearing of 0.15 eV. There the program solves a few k-points and interpolates to the rest, and the search's trials take a coarser mesh. The other methods are such single points on r²SCAN's deciding structures, on 25 k-points, scaled to their own volume of Rh: PBEsol (480 eV, lengths × 0.9943) and RPBE (480 eV, lengths × 1.0142). Lengths, charges and moments are r²SCAN's. A route is a chain of hops that carries Os on without end, at least partly along the named direction, and its migration barrier is its highest point over that defect's lowest form. A guest and its vacancy or extra atom travel together, within about half the cell's width, so routes on which they part are left out. Each activation energy counts from the lowest state in its own cell, so where the interface binds the mover it can have a higher one than the crystal and still carry more. An activation energy adds the cost of forming that defect from the lowest state of Os in the same cell, with the host's atoms taken from or given to the perfect crystal.", "known_errors": "In random cases without a gap, a second search, twice as hard and on another potential, changed the easiest direction's value by 0.03 eV on average (2% of the mean value), and by over 0.1 eV in 4 of 32, and the other direction's by 0.02 eV on average (1% of the mean value), and by over 0.1 eV in 3 of 32. In tests, mostly of metals' grain boundaries, a new search in a cell of about twice the area changed the easiest direction's value by 0.15 eV on average (8% of the mean value), and by over 0.1 eV in 7 of 12, and the other direction's by 0.13 eV on average (6% of the mean value), and by over 0.1 eV in 3 of 11. One ordered boundary or interface at 0 K isn't a real one, which is more disordered and has many routes.", "lab_check": "This sort missed its lab check, of activation energies along wires' interfaces. Differences between liners or caps were off by 0.39 eV, or 128% of their measured size. Real liners and caps are often amorphous, and ours are crystals.", "clean_interface": {"method": "r²SCAN", "surface_cells_of_wire_and_partner": [16, 13], "angle_between_their_shortest_lattice_vectors_deg": 13.9, "wire_strain_percent": 0, "partner_principal_strains_percent": [-0.4, -0.4], "wire_thickness_A": 13.2, "partner_thickness_A": 9.4, "wire_atoms_in_a_full_layer": 16, "wire_atoms_added_at_the_interface": 0, "wires_outer_layers": [{"atoms": 16, "spacing_from_the_partners_first_layer_A": 2.15}], "pairs_across_the_interface": {"Rh-N": {"shortest_A": 3.32}, "Rh-Ti": {"shortest_A": 2.34, "within_3.62_A": {"pairs_per_nm2": 54.0, "mean_A": 2.91}}}, "work_of_separation_J_m2": 5.56, "work_of_parting_one_layer_within_the_wire_J_m2": 3.4, "found_by": "learned potentials' searches over translations and the number of the wire's atoms, with the lowest forms relaxed in r²SCAN. The orientation and termination were chosen, and the interface was kept sharp."}, "doubts": ["Some of these results are doubtful; see the notes after them."], "in_the_perfect_crystal": [{"defect": "Os on a site", "searched": {"PET-MAD": {"starts": 5, "forms": 1}, "r²SCAN": {"forms": 1}}, "forms": [{"form": "A", "Os": {"neighbours_A": {"Rh": [2.67, 2.67, 2.67, 2.67, 2.67, 2.67, 2.67, 2.67, 2.67, 2.67, 2.67, 2.67]}, "next_atom_beyond_those_A": 3.81, "Voronoi_volume_A3": 13.4, "from_the_nearest_Rh_site_A": 0.0, "Bader_charge_e": 0.19}, "over_the_lowest_form_eV": {"r²SCAN": 0.0}}], "lowest_form_over_the_lowest_state_of_Os_here_eV": {"r²SCAN": 0.0, "PBEsol": 0.0, "RPBE": 0.0}}, {"defect": "Os in place of Rh, with one Rh vacancy", "searched": {"PET-MAD": {"starts": 20, "forms": 6, "paths": 12}, "r²SCAN": {"forms": 6, "paths": 1}}, "forms": [{"form": "A", "Os": {"neighbours_A": {"Rh": [2.66, 2.66, 2.66, 2.66, 2.67, 2.67, 2.68, 2.68, 2.68, 2.68, 2.69, 2.69]}, "next_atom_beyond_those_A": 3.8, "Voronoi_volume_A3": 13.5, "from_the_nearest_Rh_site_A": 0.02, "Bader_charge_e": 0.2}, "emptiest_Rh_site_before_it_was_emptied": {"neighbours_A": {"Rh": [2.69, 2.69, 2.69, 2.69, 2.69, 2.69, 2.69, 2.69, 2.69, 2.69, 2.69, 2.69]}, "next_atom_beyond_those_A": 3.8, "Voronoi_volume_A3": 13.7}, "nearest_atom_to_that_site_now_A": 2.64, "Os_to_that_A": 5.35, "over_the_lowest_form_eV": {"r²SCAN": 0.0}}, {"form": "B", "Os": {"neighbours_A": {"Rh": [2.67, 2.67, 2.67, 2.67, 2.67, 2.67, 2.67, 2.67, 2.67, 2.67, 2.67, 2.67]}, "next_atom_beyond_those_A": 3.81, "Voronoi_volume_A3": 13.5, "from_the_nearest_Rh_site_A": 0.0, "Bader_charge_e": 0.19}, "emptiest_Rh_site_before_it_was_emptied": {"neighbours_A": {"Rh": [2.69, 2.69, 2.69, 2.69, 2.69, 2.69, 2.69, 2.69, 2.69, 2.69, 2.69, 2.69]}, "next_atom_beyond_those_A": 3.8, "Voronoi_volume_A3": 13.7}, "nearest_atom_to_that_site_now_A": 2.64, "Os_to_that_A": 7.11, "over_the_lowest_form_eV": {"r²SCAN": 0.01}}, {"form": "C", "Os": {"neighbours_A": {"Rh": [2.67, 2.67, 2.67, 2.67, 2.67, 2.67, 2.67, 2.67, 2.67, 2.67, 2.68, 2.68]}, "next_atom_beyond_those_A": 3.81, "Voronoi_volume_A3": 13.5, "from_the_nearest_Rh_site_A": 0.0, "Bader_charge_e": 0.18}, "emptiest_Rh_site_before_it_was_emptied": {"neighbours_A": {"Rh": [2.69, 2.69, 2.69, 2.69, 2.69, 2.69, 2.69, 2.69, 2.69, 2.69, 2.69, 2.69]}, "next_atom_beyond_those_A": 3.8, "Voronoi_volume_A3": 13.7}, "nearest_atom_to_that_site_now_A": 2.64, "Os_to_that_A": 6.01, "over_the_lowest_form_eV": {"r²SCAN": 0.04}}, {"form": "D", "Os": {"neighbours_A": {"Rh": [2.63, 2.63, 2.63, 2.63, 2.64, 2.66, 2.66, 2.67, 2.67, 2.67, 2.68]}, "next_atom_beyond_those_A": 3.78, "Voronoi_volume_A3": 14.1, "from_the_nearest_Rh_site_A": 0.0, "Bader_charge_e": 0.19}, "emptiest_Rh_site_before_it_was_emptied": {"neighbours_A": {"Rh": [2.69, 2.69, 2.69, 2.69, 2.69, 2.69, 2.69, 2.69, 2.69, 2.69, 2.69, 2.69]}, "next_atom_beyond_those_A": 3.8, "Voronoi_volume_A3": 13.7}, "nearest_atom_to_that_site_now_A": 2.61, "Os_to_that_A": 2.68, "over_the_lowest_form_eV": {"r²SCAN": 0.08}}], "lowest_form_over_the_lowest_state_of_Os_here_eV": {"r²SCAN": 1.78, "PBEsol": 2.02, "RPBE": 1.67}, "main_hops": [{"hop": 1, "between_forms": ["D", "D"], "atoms_that_move_A": [["Os", 2.68]], "Os_at_the_top": {"neighbours_A": {"Rh": [2.43, 2.43, 2.44, 2.44, 2.86, 2.86, 2.9, 2.9]}, "next_atom_beyond_those_A": 3.54, "Voronoi_volume_A3": 16.9, "Bader_charge_e": 0.29, "moment_muB": 1.07}, "top_over_its_two_ends_eV": {"r²SCAN": [2.53, 2.53]}, "top_over_the_lowest_form_eV": {"r²SCAN": 2.61}}], "lowest_route_in_any_direction": {"hops_in_a_repeat": 4, "repeat_A": 2.69, "highest_hop": 1, "migration_barrier_eV": {"r²SCAN": 2.61, "PBEsol": 2.79, "RPBE": 2.47}}}, {"defect": "Os as an interstitial, or on a site beside an interstitial Rh atom", "not_calculated": "The learned potential put this defect's forms, and any routes that it found, over 1 eV above another's."}], "at_the_interface": [{"defect": "Os on a site", "searched": {"PET-MAD": {"starts": 28, "forms": 12}, "r²SCAN": {"forms": 8}}, "forms": [{"form": "A", "Os": {"height_A": -3.33, "neighbours_A": {"Rh": [2.64, 2.65, 2.66, 2.66, 2.66, 2.66, 2.67, 2.67, 2.71, 2.71, 2.76, 2.78]}, "next_atom_beyond_those_A": 3.78, "Voronoi_volume_A3": 13.7, "from_the_nearest_Rh_site_A": 0.02, "Bader_charge_e": 0.16}, "over_the_lowest_form_eV": {"r²SCAN": 0.0}}, {"form": "B", "Os": {"height_A": -3.35, "neighbours_A": {"Rh": [2.63, 2.64, 2.65, 2.65, 2.65, 2.65, 2.65, 2.67, 2.68, 2.73, 2.77, 2.78]}, "next_atom_beyond_those_A": 3.79, "Voronoi_volume_A3": 13.6, "from_the_nearest_Rh_site_A": 0.02, "Bader_charge_e": 0.16}, "over_the_lowest_form_eV": {"r²SCAN": 0.02}}], "lowest_form_over_the_lowest_state_of_Os_here_eV": {"r²SCAN": 0.0, "PBEsol": 0.0, "RPBE": 0.0}}, {"defect": "Os in place of Rh, with one Rh vacancy", "searched": {"PET-MAD": {"starts": 292, "forms": 264, "paths": 201}, "r²SCAN": {"forms": 31, "paths": 15, "further_tops_looked_at": 3}}, "forms": [{"form": "A", "Os": {"height_A": -3.32, "neighbours_A": {"Rh": [2.64, 2.65, 2.65, 2.66, 2.66, 2.66, 2.67, 2.67, 2.68, 2.7, 2.74, 2.76]}, "next_atom_beyond_those_A": 3.79, "Voronoi_volume_A3": 13.6, "from_the_nearest_Rh_site_A": 0.06, "Bader_charge_e": 0.15}, "emptiest_Rh_site_before_it_was_emptied": {"height_A": -1.18, "neighbours_A": {"Ti": [2.34], "Rh": [2.65, 2.65, 2.65, 2.66, 2.68, 2.69, 2.7, 2.71, 2.73]}, "next_atom_beyond_those_A": 3.4, "Voronoi_volume_A3": 14.0}, "nearest_atom_to_that_site_now_A": 2.13, "Os_to_that_A": 3.81, "over_the_lowest_form_eV": {"r²SCAN": 0.0}}, {"form": "B", "Os": {"height_A": -3.34, "neighbours_A": {"Rh": [2.62, 2.64, 2.64, 2.65, 2.66, 2.67, 2.67, 2.68, 2.68, 2.68, 2.75, 2.75]}, "next_atom_beyond_those_A": 3.76, "Voronoi_volume_A3": 13.5, "from_the_nearest_Rh_site_A": 0.07, "Bader_charge_e": 0.14}, "emptiest_Rh_site_before_it_was_emptied": {"height_A": -1.18, "neighbours_A": {"Ti": [2.34], "Rh": [2.65, 2.65, 2.65, 2.66, 2.68, 2.69, 2.7, 2.71, 2.73]}, "next_atom_beyond_those_A": 3.4, "Voronoi_volume_A3": 14.0}, "nearest_atom_to_that_site_now_A": 2.13, "Os_to_that_A": 3.87, "over_the_lowest_form_eV": {"r²SCAN": 0.01}}, {"form": "C", "Os": {"height_A": -3.37, "neighbours_A": {"Rh": [2.61, 2.62, 2.63, 2.63, 2.64, 2.65, 2.66, 2.66, 2.66, 2.69, 2.69]}, "next_atom_beyond_those_A": 3.77, "Voronoi_volume_A3": 14.0, "from_the_nearest_Rh_site_A": 0.09, "Bader_charge_e": 0.17}, "emptiest_Rh_site_before_it_was_emptied": {"height_A": -1.18, "neighbours_A": {"Ti": [2.34], "Rh": [2.65, 2.65, 2.65, 2.66, 2.68, 2.69, 2.7, 2.71, 2.73]}, "next_atom_beyond_those_A": 3.4, "Voronoi_volume_A3": 14.0}, "nearest_atom_to_that_site_now_A": 2.13, "Os_to_that_A": 2.65, "over_the_lowest_form_eV": {"r²SCAN": 0.03}}, {"form": "D", "Os": {"height_A": -1.13, "neighbours_A": {"Rh": [2.59, 2.62, 2.63, 2.65, 2.67, 2.68, 2.68, 2.76], "Ti": [2.6, 2.75]}, "next_atom_beyond_those_A": 3.21, "Voronoi_volume_A3": 14.9, "from_the_nearest_Rh_site_A": 0.12, "Bader_charge_e": -0.49}, "emptiest_Rh_site_before_it_was_emptied": {"height_A": -1.05, "neighbours_A": {"Ti": [2.47, 2.77], "Rh": [2.62, 2.68, 2.69, 2.72, 2.72, 2.74, 2.74, 2.76, 2.79]}, "next_atom_beyond_those_A": 3.15, "Voronoi_volume_A3": 14.2}, "nearest_atom_to_that_site_now_A": 2.36, "Os_to_that_A": 2.74, "over_the_lowest_form_eV": {"r²SCAN": 0.95}}, {"form": "E", "Os": {"height_A": -1.14, "neighbours_A": {"Ti": [2.58, 2.79], "Rh": [2.59, 2.62, 2.62, 2.65, 2.67, 2.67, 2.71, 2.72]}, "next_atom_beyond_those_A": 3.23, "Voronoi_volume_A3": 14.8, "from_the_nearest_Rh_site_A": 0.15, "Bader_charge_e": -0.48}, "emptiest_Rh_site_before_it_was_emptied": {"height_A": -1.06, "neighbours_A": {"Ti": [2.47, 2.78], "Rh": [2.62, 2.66, 2.68, 2.71, 2.72, 2.73, 2.74, 2.77, 2.8]}, "next_atom_beyond_those_A": 3.13, "Voronoi_volume_A3": 14.2}, "nearest_atom_to_that_site_now_A": 2.37, "Os_to_that_A": 2.84, "over_the_lowest_form_eV": {"r²SCAN": 0.97}}], "lowest_form_over_the_lowest_state_of_Os_here_eV": {"r²SCAN": 1.37, "PBEsol": 1.46, "RPBE": 1.3}, "main_hops": [{"hop": 1, "between_forms": ["E", "D"], "atoms_that_move_A": [["Os", 2.86]], "Os_at_the_top": {"height_A": -0.97, "neighbours_A": {"Rh": [2.44, 2.53, 2.57], "Ti": [2.53, 2.54]}, "next_atom_beyond_those_A": 2.94, "Voronoi_volume_A3": 16.7, "Bader_charge_e": -0.65}, "top_over_its_two_ends_eV": {"r²SCAN": [1.61, 1.62]}, "top_over_the_lowest_form_eV": {"r²SCAN": 2.57}}], "lowest_route_along_[-101]": {"hops_in_a_repeat": 23, "repeat_A": {"[-101]": 5.38, "[1-21]": 9.31}, "highest_hop": 1, "migration_barrier_eV": {"r²SCAN": 2.57, "PBEsol": 2.8, "RPBE": 2.42}}, "lowest_route_along_[1-21]": {"hops_in_a_repeat": 23, "repeat_A": {"[-101]": 5.38, "[1-21]": 9.31}, "highest_hop": 1, "migration_barrier_eV": {"r²SCAN": 2.57, "PBEsol": 2.8, "RPBE": 2.42}}}, {"defect": "Os as an interstitial, or on a site beside an interstitial Rh atom", "not_calculated": "The learned potential put this defect's forms, and any routes that it found, over 1 eV above another's."}], "result": {"in the perfect crystal": {"carried_in_r²SCAN_by": "Os in place of Rh, with one Rh vacancy", "activation_energy_eV": {"r²SCAN": 4.39, "PBEsol": 4.81, "RPBE": 4.14}}, "along [-101]": {"carried_in_r²SCAN_by": "Os in place of Rh, with one Rh vacancy", "activation_energy_eV": {"r²SCAN": 3.94, "PBEsol": 4.26, "RPBE": 3.72}}, "along [1-21]": {"carried_in_r²SCAN_by": "Os in place of Rh, with one Rh vacancy", "activation_energy_eV": {"r²SCAN": 3.94, "PBEsol": 4.26, "RPBE": 3.72}}, "segregation_energy_eV_negative_if_bound": {"r²SCAN": 0.16, "PBEsol": 0.12, "RPBE": 0.13}, "easiest_top_over_the_lowest_state_in_the_perfect_crystal_eV": {"r²SCAN": 4.1, "PBEsol": 4.38, "RPBE": 3.85}, "easiest_direction_less_the_perfect_crystal_eV": {"r²SCAN": -0.45, "PBEsol": -0.55, "RPBE": -0.42}, "agreement": "The methods agree on the sign. In r²SCAN, PBEsol and RPBE the activation energy is lower along the interface. They span 0.13 eV, or 24% of the largest.", "with_the_segregation_energy_counted": {"about": "That difference plus the segregation energy is the change in the activation energy of the flux of Os, while it's dilute and in equilibrium with the perfect crystal. A strongly bound one soon fills its sites, and then gains less.", "easiest_direction_less_the_perfect_crystal_eV": {"r²SCAN": -0.29, "PBEsol": -0.43, "RPBE": -0.29}, "agreement": "The methods agree on the sign. In r²SCAN, PBEsol and RPBE that flux has a lower activation energy along the interface. They span 0.14 eV, or 33% of the largest."}, "log10_rates": {"about": "The common logarithm of (kT/h) exp(−E/kT), per second, with that activation energy as E. The prefactor is assumed, and entropies and correlation are left out, so it may be off by a few powers of ten.", "at_100_C": {"easiest direction": {"r²SCAN": -40.3, "PBEsol": -44.6, "RPBE": -37.4, "spread": 7.2}, "perfect crystal": {"r²SCAN": -46.4, "PBEsol": -52.1, "RPBE": -43.0, "spread": 9.1}}, "at_400_C": {"easiest direction": {"r²SCAN": -16.4, "PBEsol": -18.7, "RPBE": -14.7, "spread": 4.0}, "perfect crystal": {"r²SCAN": -19.7, "PBEsol": -22.9, "RPBE": -17.8, "spread": 5.1}}}}, "structures": {"of": "Os in place of Rh, with one Rh vacancy, at the interface, relaxed in r²SCAN", "cell_A": [[10.7495, 0.0, 0.0], [-5.3747, 9.3093, 0.0], [5.3747, -3.1031, 22.6404]], "interface_at_z_A": 11.32, "symbols": "N N N N N N N N N N N N N Ti Ti Ti Ti Ti Ti Ti Ti Ti Ti Ti Ti Ti Rh Rh Rh Rh Rh Rh Rh Rh Rh Rh Rh Rh Rh Rh Rh Rh Ti Ti Ti Ti Ti Ti Ti Ti Ti Ti Ti Ti Ti N N N N N N N N N N N N N Ti Ti Ti Ti Ti Ti Ti Ti Ti Ti Ti Ti Ti N N N N N N N N N N N N N Ti Ti Ti Ti Ti Ti Ti Ti Ti Ti Ti Ti Ti Rh Rh Rh Rh Rh Rh Rh Rh Rh Rh Rh Rh Rh Rh Rh Rh Rh Rh Rh Rh Rh Rh Rh Rh Rh Rh Rh Rh Rh Rh Rh Rh Rh Rh Rh Rh Rh Rh Rh Rh Rh Rh Rh Rh Rh Rh Rh Rh Rh Rh Rh Rh Rh Rh Rh Rh Rh Rh Rh Rh Rh Rh Rh Rh Rh Rh Rh Rh Rh Rh Rh Rh Rh Rh Rh Rh Rh Rh Os", "lowest_form_A": [[9.93, 3.37, 18.46], [12.0, 1.18, 18.49], [2.04, 4.05, 18.47], [14.06, -0.97, 18.46], [4.16, 1.89, 18.52], [4.92, 4.77, 18.52], [-0.01, 6.21, 18.44], [6.21, -0.24, 18.47], [7.03, 2.67, 18.52], [7.85, 5.52, 18.47], [8.24, -2.38, 18.46], [9.1, 0.5, 18.49], [11.13, -1.67, 18.49], [8.7, 2.19, 19.66], [10.74, 0.0, 19.64], [11.54, 2.84, 19.67], [12.8, -2.11, 19.67], [2.91, 0.68, 19.66], [3.64, 3.53, 19.66], [9.51, 5.06, 19.66], [4.99, -1.45, 19.66], [5.87, 1.4, 19.66], [6.59, 4.39, 19.66], [1.61, 5.72, 19.66], [7.88, -0.72, 19.67], [4.5, 6.45, 19.66], [-0.01, 6.21, 21.76], [3.95, -0.75, 21.79], [2.63, 1.65, 21.8], [1.39, 3.95, 21.79], [2.73, 6.26, 21.79], [6.63, -0.76, 21.79], [5.28, 1.58, 21.92], [4.09, 3.95, 21.92], [5.47, 6.21, 21.8], [9.43, -0.79, 21.76], [8.0, 1.46, 21.8], [6.73, 3.8, 21.92], [8.09, 6.13, 21.79], [12.08, -0.73, 21.76], [10.71, 1.54, 21.76], [9.42, 3.81, 21.79], [7.46, 7.1, 12.38], [9.56, 4.93, 12.39], [4.93, -1.42, 12.19], [0.87, 2.86, 12.4], [1.76, 5.77, 12.39], [7.87, -0.67, 12.4], [2.86, 0.71, 12.38], [3.76, 3.59, 12.4], [4.6, 6.46, 12.39], [10.76, -0.0, 12.42], [5.75, 1.44, 12.38], [6.63, 4.26, 12.41], [8.71, 2.12, 12.39], [-1.62, 6.66, 13.5], [0.47, 4.54, 13.54], [1.24, 7.42, 13.5], [2.51, 2.38, 13.59], [3.34, 5.26, 13.6], [9.51, -1.18, 13.57], [4.55, 0.21, 13.52], [5.38, 3.1, 13.61], [6.21, 5.94, 13.59], [12.41, -0.51, 13.55], [7.43, 0.98, 13.58], [8.29, 3.8, 13.58], [10.37, 1.67, 13.57], [7.87, 5.48, 14.76], [9.94, 3.34, 14.78], [0.02, 6.22, 14.71], [12.01, 1.18, 14.79], [2.09, 4.05, 14.78], [2.91, 6.93, 14.77], [3.33, -0.98, 14.73], [4.15, 1.9, 14.78], [4.97, 4.77, 14.78], [11.17, -1.68, 14.78], [6.2, -0.24, 14.74], [7.04, 2.63, 14.78], [9.1, 0.49, 14.79], [9.52, 5.02, 16.01], [11.59, 2.86, 16.02], [1.66, 5.73, 16.01], [2.91, 0.7, 16.02], [3.73, 3.57, 16.04], [4.54, 6.45, 16.03], [4.96, -1.43, 15.99], [5.79, 1.43, 16.03], [6.62, 4.3, 16.04], [12.82, -2.15, 16.01], [7.85, -0.71, 16.02], [8.69, 2.16, 16.03], [10.75, -0.0, 16.03], [8.27, 3.83, 17.28], [10.35, 1.68, 17.26], [0.42, 4.54, 17.27], [12.4, -0.49, 17.26], [2.48, 2.37, 17.28], [3.3, 5.25, 17.28], [9.09, 6.68, 17.26], [4.55, 0.23, 17.28], [5.37, 3.1, 17.31], [6.19, 5.98, 17.28], [6.61, -1.9, 17.26], [7.45, 0.97, 17.28], [9.5, -1.18, 17.26], [-4.06, 8.57, 1.43], [-0.06, 1.55, 1.44], [-1.42, 3.89, 1.45], [-2.72, 6.26, 1.44], [-1.36, 8.58, 1.45], [2.64, 1.57, 1.42], [1.27, 3.87, 1.44], [-0.03, 6.22, 1.48], [1.35, 8.52, 1.44], [5.36, 1.56, 1.41], [3.99, 3.88, 1.41], [2.68, 6.19, 1.46], [4.02, 8.53, 1.43], [8.04, 1.55, 1.42], [6.68, 3.91, 1.41], [5.36, 6.24, 1.42], [-2.73, 7.79, 3.63], [1.3, 0.8, 3.64], [-0.07, 3.12, 3.64], [-1.4, 5.45, 3.63], [-0.04, 7.78, 3.63], [3.99, 0.81, 3.62], [2.63, 3.12, 3.61], [1.3, 5.44, 3.64], [2.65, 7.76, 3.63], [6.67, 0.79, 3.62], [5.33, 3.12, 3.62], [3.99, 5.44, 3.62], [5.33, 7.78, 3.62], [9.35, 0.79, 3.64], [8.0, 3.12, 3.62], [6.67, 5.45, 3.62], [-1.41, 7.02, 5.8], [2.62, 0.02, 5.82], [1.28, 2.34, 5.82], [-0.07, 4.68, 5.82], [1.28, 7.01, 5.81], [5.32, 0.04, 5.84], [3.98, 2.34, 5.84], [2.62, 4.66, 5.81], [3.96, 7.0, 5.82], [8.01, 0.02, 5.82], [6.65, 2.35, 5.84], [5.3, 4.68, 5.81], [6.64, 7.02, 5.81], [10.68, 0.03, 5.82], [9.34, 2.36, 5.82], [7.99, 4.69, 5.81], [-0.09, 6.26, 7.99], [4.01, -0.72, 8.02], [2.65, 1.58, 8.02], [1.25, 3.88, 8.0], [2.59, 6.19, 8.0], [6.64, -0.75, 8.05], [3.97, 3.87, 8.0], [5.28, 6.22, 8.01], [9.32, -0.77, 8.02], [7.97, 1.59, 8.02], [6.62, 3.9, 8.01], [7.96, 6.27, 7.99], [12.02, -0.73, 8.01], [10.66, 1.58, 8.02], [9.29, 3.94, 8.0], [1.14, 5.45, 10.17], [4.04, 0.78, 10.23], [2.54, 3.1, 10.29], [3.87, 5.4, 10.27], [2.59, 7.71, 10.25], [6.69, 0.76, 10.24], [5.3, 3.13, 10.28], [6.59, 5.54, 10.27], [5.3, 7.82, 10.3], [9.32, 0.77, 10.3], [7.96, 3.22, 10.3], [-1.47, 5.62, 10.16], [-2.73, 7.9, 10.21], [1.24, 0.84, 10.3], [-0.18, 3.14, 10.27], [5.33, 1.58, 8.0]], "top_of_the_easiest_route_A": [[9.93, 3.37, 18.46], [12.0, 1.18, 18.49], [2.04, 4.05, 18.47], [14.06, -0.97, 18.46], [4.16, 1.89, 18.52], [4.92, 4.77, 18.52], [-0.01, 6.21, 18.44], [6.21, -0.24, 18.47], [7.03, 2.67, 18.52], [7.85, 5.52, 18.47], [8.24, -2.38, 18.46], [9.1, 0.5, 18.49], [11.13, -1.67, 18.49], [8.7, 2.19, 19.66], [10.74, 0.0, 19.64], [11.54, 2.84, 19.67], [12.8, -2.11, 19.67], [2.91, 0.68, 19.66], [3.64, 3.53, 19.66], [9.51, 5.06, 19.66], [4.99, -1.45, 19.66], [5.87, 1.4, 19.66], [6.59, 4.39, 19.66], [1.61, 5.72, 19.66], [7.88, -0.72, 19.67], [4.5, 6.45, 19.66], [-0.01, 6.21, 21.76], [3.95, -0.75, 21.79], [2.63, 1.65, 21.8], [1.39, 3.95, 21.79], [2.73, 6.26, 21.79], [6.63, -0.76, 21.79], [5.28, 1.58, 21.92], [4.09, 3.95, 21.92], [5.47, 6.21, 21.8], [9.43, -0.79, 21.76], [8.0, 1.46, 21.8], [6.73, 3.8, 21.92], [8.09, 6.13, 21.79], [12.08, -0.73, 21.76], [10.71, 1.54, 21.76], [9.42, 3.81, 21.79], [7.45, 7.1, 12.33], [9.54, 4.91, 12.37], [4.9, -1.47, 12.4], [0.91, 2.85, 12.35], [1.75, 5.76, 12.41], [7.84, -0.69, 12.38], [2.9, 0.71, 12.37], [3.73, 3.58, 12.42], [4.58, 6.46, 12.35], [10.77, -0.01, 12.41], [5.75, 1.47, 12.34], [6.64, 4.26, 12.42], [8.7, 2.11, 12.39], [-1.66, 6.64, 13.55], [0.46, 4.53, 13.54], [1.23, 7.41, 13.54], [2.51, 2.37, 13.62], [3.34, 5.27, 13.61], [9.5, -1.18, 13.55], [4.55, 0.23, 13.52], [5.37, 3.1, 13.6], [6.2, 5.95, 13.58], [12.39, -0.51, 13.56], [7.42, 0.98, 13.57], [8.28, 3.8, 13.59], [10.37, 1.69, 13.55], [7.86, 5.49, 14.76], [9.94, 3.34, 14.77], [0.0, 6.2, 14.75], [12.0, 1.19, 14.79], [2.08, 4.06, 14.78], [2.9, 6.94, 14.77], [3.3, -0.96, 14.76], [4.15, 1.9, 14.78], [4.96, 4.78, 14.79], [11.16, -1.68, 14.77], [6.19, -0.23, 14.75], [7.03, 2.63, 14.78], [9.1, 0.49, 14.78], [9.51, 5.01, 16.01], [11.59, 2.86, 16.02], [1.65, 5.73, 16.02], [2.9, 0.7, 16.03], [3.72, 3.58, 16.04], [4.54, 6.45, 16.03], [4.96, -1.43, 16.0], [5.79, 1.43, 16.04], [6.61, 4.3, 16.04], [12.81, -2.15, 16.02], [7.85, -0.7, 16.02], [8.69, 2.16, 16.03], [10.75, 0.0, 16.02], [8.27, 3.83, 17.28], [10.34, 1.68, 17.26], [0.42, 4.54, 17.27], [12.4, -0.49, 17.26], [2.48, 2.37, 17.28], [3.29, 5.25, 17.29], [9.09, 6.68, 17.27], [4.55, 0.23, 17.28], [5.37, 3.1, 17.31], [6.18, 5.97, 17.28], [6.61, -1.9, 17.27], [7.45, 0.97, 17.28], [9.5, -1.18, 17.26], [-4.05, 8.57, 1.43], [-0.04, 1.56, 1.43], [-1.41, 3.89, 1.45], [-2.71, 6.26, 1.44], [-1.35, 8.59, 1.45], [2.65, 1.57, 1.41], [1.29, 3.87, 1.45], [-0.02, 6.22, 1.49], [1.36, 8.52, 1.44], [5.37, 1.57, 1.41], [4.0, 3.88, 1.41], [2.69, 6.19, 1.45], [4.03, 8.54, 1.43], [8.05, 1.55, 1.41], [6.69, 3.91, 1.41], [5.37, 6.24, 1.42], [-2.72, 7.79, 3.62], [1.31, 0.81, 3.61], [-0.04, 3.12, 3.63], [-1.37, 5.46, 3.64], [-0.02, 7.79, 3.63], [4.01, 0.81, 3.61], [2.66, 3.12, 3.62], [1.32, 5.44, 3.64], [2.68, 7.77, 3.62], [6.69, 0.8, 3.61], [5.34, 3.12, 3.61], [4.01, 5.44, 3.62], [5.35, 7.78, 3.62], [9.37, 0.8, 3.62], [8.01, 3.13, 3.62], [6.68, 5.46, 3.62], [-1.39, 7.02, 5.79], [2.66, 0.02, 5.79], [1.3, 2.35, 5.81], [-0.04, 4.68, 5.82], [1.32, 7.01, 5.8], [5.35, 0.04, 5.82], [3.99, 2.34, 5.81], [2.65, 4.66, 5.82], [3.99, 7.0, 5.82], [8.04, 0.04, 5.81], [6.67, 2.36, 5.82], [5.33, 4.67, 5.81], [6.66, 7.02, 5.81], [10.71, 0.03, 5.82], [9.36, 2.37, 5.81], [8.01, 4.69, 5.8], [-0.07, 6.26, 7.95], [4.02, -0.75, 7.97], [2.6, 1.55, 7.97], [1.29, 3.88, 8.05], [2.62, 6.17, 8.0], [6.72, -0.73, 7.97], [5.29, 1.56, 8.1], [3.99, 3.85, 8.02], [5.3, 6.22, 8.03], [9.37, -0.77, 8.02], [8.0, 1.62, 8.01], [6.67, 3.93, 7.99], [7.97, 6.26, 7.96], [12.06, -0.74, 8.01], [10.66, 1.61, 8.01], [9.33, 3.97, 7.99], [1.15, 5.44, 10.17], [0.11, 7.85, 10.14], [3.76, 5.17, 10.34], [2.78, 7.64, 10.27], [6.76, 0.81, 10.26], [5.53, 3.24, 10.27], [6.62, 5.59, 10.27], [5.43, 7.86, 10.3], [9.33, 0.8, 10.32], [8.06, 3.28, 10.28], [-1.48, 5.78, 10.22], [-2.51, 8.32, 10.35], [1.15, 0.92, 10.24], [-0.14, 3.2, 10.25], [3.33, 2.18, 10.35]]}, "notes_on_the_results": {"doubts": ["For Os in place of Rh, with one Rh vacancy, at the interface: the host can rebuild around it into a structure that is 0.66 eV lower in r²SCAN, at the relaxations' settings. That was set aside, so its forms here are only metastable, and a route through rebuilt ones might have a lower top.", "For Os in place of Rh, with one Rh vacancy, in the perfect crystal: the final single point at its highest point in any direction is magnetic, which lowers it by 0.06 eV in r²SCAN, and it wasn't relaxed in that state."]}, "run_times": ["search for forms and paths on the learned potential PET-MAD, 16 runs (107 to 187 atoms): 2 to 4,082 s each on 8 vCPUs (AMD EPYC, Intel Xeon).", "search for forms and paths on the learned potential PET-MAD, 2 runs (186 to 188 atoms): 4,283 to 9,094 s each on 16 vCPUs (AMD EPYC, Intel Xeon).", "force constants on the learned potential PET-MAD, from which DFT's optimiser starts, 20 runs (186 to 187 atoms): 56 to 255 s each on 8 vCPUs (AMD EPYC, Intel Xeon).", "r²SCAN relaxations of forms, paths and saddles in the DFT code, 21 runs (186 to 187 atoms): 12 to 180 s each on one H100.", "r²SCAN single point, with a search for lower electronic states, in the DFT code, 14 runs (107 to 187 atoms): 42 to 97 s each on one H100.", "PBEsol stresses of the perfect crystal, for its lattice, in the DFT code (1 atoms): 6 s on 16 vCPUs (AMD EPYC).", "PBEsol single point, with a search for lower electronic states, in the DFT code, 9 runs (107 to 187 atoms): 22 to 61 s each on one H100.", "RPBE stresses of the perfect crystal, for its lattice, in the DFT code (1 atoms): 5 s on 16 vCPUs (AMD EPYC).", "RPBE single point, with a search for lower electronic states, in the DFT code, 10 runs (107 to 187 atoms): 23 to 75 s each on one H100.", "r²SCAN single point, with a search for lower electronic states, in the DFT code, in which at least one calculation stopped for want of memory: 199 s on 16 vCPUs (AMD EPYC 9755).", "r²SCAN single point, with a search for lower electronic states, in the DFT code (187 atoms): 2,566 s on 32 vCPUs (AMD EPYC 9755).", "PBEsol single point, with a search for lower electronic states, in the DFT code, 2 runs (108 to 187 atoms): 21 to 75 s each on one H200.", "r²SCAN relaxations of forms, paths and saddles in the DFT code, 7 runs (107 to 108 atoms): 322 to 1,110 s each on 8 vCPUs (AMD EPYC 9755).", "r²SCAN single point, with a search for lower electronic states, in the DFT code (108 atoms): 37 s on one H200.", "RPBE single point, with a search for lower electronic states, in the DFT code (108 atoms): 22 s on one H200."]}